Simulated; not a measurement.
{"formula": "YbInBr4", "space_group": "P2/m", "property": "relaxed structure and formation energy", "method": {"name": "r²SCAN+rVV10", "program": "dft", "known_error": "On layered crystals in our tests, it missed measured formation enthalpies by 0.08 eV per atom and volumes by 1.9% on average. Its competing phases and elements may have used any of our builds. Put on one zero, their energies agreed within 0.13 meV per atom in nine of ten, but about one magnetic run in fifty ended in another state."}, "notes": ["A learned potential took the relaxation's first steps, and DFT finished it. No distortion of lower symmetry was looked for, except any that an order of spins or orbitals brings, so the crystal may be unstable against one.", "The values with spin–orbit coupling rest on a further run, with no atom moved and the spins started along c. All the others leave it out.", "The hull is built from a list of measured and predicted phases of these elements, in the same method. Most of those were relaxed by a learned potential and then loosely by DFT, which in a few left the potential's cell as it was.", "A label such as Br1 counts that element's sites, in the structure's order.", "The formation energy is relative to fcc Yb, fcc In and solid Br₂.", "Our list of phases has no other structure of this formula, so none was compared.", "r²SCAN binds trivalent Yb too weakly, by about 0.6 eV for each Yb atom beyond its usual error, and divalent YbCl₂ by 0.4, in our tests against measurement. It also puts Yb's filled 4f levels too high, which narrows the gap of a compound of divalent Yb or closes it.", "r²SCAN+rVV10 can give a metal moments that are too large, or that the real one lacks, and can choose the wrong order."], "caution": "Some of these results are doubtful; see the notes after them.", "values": {"formation_energy_eV_per_atom": -1.511, "energy_above_hull_meV_per_atom": 71, "cohesive_energy_eV_per_atom": 3.31, "band_gap_eV": 0.0, "states_at_fermi_level_per_eV_per_atom": 1.15, "unenhanced_sommerfeld_coefficient_mJ_per_K2_per_mol_of_atoms": 2.71, "density_g_per_cm3": 5.13, "volume_Å3_per_atom": 32.8, "magnetic_order": "antiferromagnetic", "kind_of_order_is_decided_in_this_method": false, "net_moment_μB_per_formula_unit": 0.0, "formation_energy_with_spin_orbit_eV_per_atom": -1.513, "band_gap_with_spin_orbit_eV": 0.0, "states_at_fermi_level_with_spin_orbit_per_eV_per_atom": 1.24, "dimensions_of_bonding": 2, "is_polar": false, "nearest_neighbours_Å": {"Yb–Br": 2.8, "In–Br": 3.04}, "neighbours": {"Yb": "6 Br (2 at 2.80 and 4 at 2.84 Å) [YbBr₆ octahedron, angles 86 to 94°]", "In": "6 Br (4 at 3.04 and 2 at 3.07 Å) [InBr₆ octahedron, angles 80 to 100°]", "Br1": "1 Yb at 2.80 Å and 2 In at 3.04 Å", "Br2": "2 Yb at 2.84 Å and 1 In at 3.07 Å"}, "lowest_mixture_of_other_formulas": [{"formula": "Yb6Br13", "space_group": "C2/c", "share_of_atoms": 0.528, "formation_energy_eV_per_atom": -2.194, "structure_is_by_analogy": true}, {"formula": "In7Br9", "space_group": "Pa-3", "share_of_atoms": 0.259, "formation_energy_eV_per_atom": -0.812, "structure_is_from": "the Materials Project"}, {"formula": "InBr3", "space_group": "C2/m", "share_of_atoms": 0.213, "formation_energy_eV_per_atom": -1.007, "structure_is_from": "the Materials Project"}], "energy_above_that_mixture_meV_per_atom": 71}, "structure": {"cell": {"a": 6.217, "b": 4.143, "c": 7.646, "beta": 92.13}, "sites": [["Yb", "1a", 0, 0, 0], ["In", "1f", 0, 0.5, 0.5], ["Br", "2m", 0.2599, 0, 0.3067], ["Br", "2n", 0.2494, 0.5, 0.8543]], "relaxed_in": "r²SCAN+rVV10", "before_relaxation": {"source": "a calculated one from the Alexandria database", "space_group": "P2/m", "cell": {"a": 7.037, "b": 4.268, "c": 7.371, "beta": 90.08}, "sites": [["Yb", "1a", 0, 0, 0], ["In", "1f", 0, 0.5, 0.5], ["Br", "2m", 0.2278, 0, 0.3271], ["Br", "2n", 0.2238, 0.5, 0.8392]]}}, "notes_on_the_results": {"notes": ["The states at the Fermi level are averaged over about 0.1 eV. Its bands overlap so little that this average may be what gives it most of them, so they and the Sommerfeld coefficient are only rough.", "Through its 6 Br, Yb shares edges with 2 Yb and 4 In. Through its 6 Br, In shares edges with 4 Yb and 2 In.", "The strongest bonds, judged by their lengths, form layers, and the shortest contact between those is Br–Br at 3.76 Å.", "The magnetic order is undecided, since the lowest states are too close to rank with confidence.", "Any gap is under 0.05 eV, as the valence and conduction bands touch or nearly do.", "With an open 4f shell on Yb, the crystal may really have a gap: in our tests r²SCAN left none in NaYbS₂, to which HSE06 gave 2.2 eV."]}, "run_times": {"relaxation_and_ground_state": ["The learned potential PET-MAD, first guess at the structure, which DFT may not use (6 atoms): 11 s on 4 vCPUs (Intel Xeon).", "r²SCAN+rVV10 single point, 6 runs (6 atoms): from 11 s (144 k-points, light settings) to 38 s (128 k-points, spin-polarised, light settings) on 4 vCPUs (Intel Xeon), summing to 2.4 min.", "r²SCAN+rVV10 single point, 11 runs (spin-polarised, light settings): from 8 s (12 atoms, 64 k-points) to 15 s (12 atoms, 72 k-points) on 16 vCPUs (Intel Xeon), summing to 2.2 min.", "r²SCAN+rVV10 relaxation, 5 runs (spin-polarised): from 36 s (12 atoms, 240 k-points, 4 steps) to 64 s (6 atoms, 180 k-points, 9 steps) on 16 vCPUs (Intel Xeon), summing to 3.9 min.", "r²SCAN+rVV10 single point with band energies (12 atoms, 240 k-points, bands at 183 k-points, spin-polarised): 55 s on 16 vCPUs (Intel Xeon).", "r²SCAN+rVV10 single point with density of states (12 atoms, 48 k-points, 384-point k-mesh for the density of states, spin-polarised): 80 s on 16 vCPUs (Intel Xeon).", "r²SCAN+rVV10+SOC single point with density of states (12 atoms, 48 k-points, 384-point k-mesh for the density of states): 39 min on 16 vCPUs (Intel Xeon).", "Together these used 13 vCPU-hours."]}}